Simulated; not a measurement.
{"material": "amorphous Hf₂Y₂O₇ on InGaAs₂", "family": "amorphous insulators on silicon, germanium and other cubic channels", "design": {"channel": "InGaAs2", "host": "Hf", "guest": "Y", "share": 0.5, "nitrogen": 0}, "what": "one periodic stack of amorphous Hf₂Y₂O₇ and InGaAs₂(001), with two interfaces", "formula": "Ga24Hf24In24Y24As40O96", "method": "A stack is periodic, with two abrupt interfaces on InGaAs₂(001), and has no native oxide, interlayer, hydrogen or fixed charge. Both of the channel's faces end in Ga and In. The insulator has just enough extra anions to take the electrons of the faces' cut bonds. The channel is an unstrained, ordered cell of eight atoms, and not a random alloy. The insulator was melted and quenched between the faces by the learned potential PET-MAD, with every mass set to 25 u, under restraints that keep the channel whole, its back bonds free of anions, the anions apart and the film unpolarised. Then r²SCAN relaxed it for up to about eight steps at one k-point, with the channel's inner planes held, and lined up the two sides by the potentials at their atoms. The insulator's edges are medians over 6 cells of the glass alone, which PET-MAD quenched and r²SCAN relaxed. They are from PBE0 with 1/ε∞ of exact exchange, in one snapshot of PET-MAD's zero-point and 300 K vibrations. The channel's edges are HSE06's at r²SCAN's lattice, with the valence edge raised as spin–orbit coupling raises r²SCAN's. The code is our DFT code, but for the channel's lattice and spin–orbit shift and the glass's ε∞, which are VASP's.", "check_against_measurements": {"summary": "This method failed its check, against internal photoemission from one group on 12 channels and photoemission from seven groups on silicon. Between channels, a change in the insulator's conduction edge over the channel's valence edge was 0.68 eV off (root mean square), where 0.5 was allowed and predicting no change gives 0.70. A change of insulator was 0.69 eV off for electrons, against 0.64, and 0.87 for holes, against 0.92. Without silica, both were about twice as far off as predicting no change. Against internal photoemission, the conduction edges of insulators other than silica lay 0.5 eV too low on silicon, on average, and 0.5 eV too high on germanium. Barriers for holes were 0.7 eV too high on average, and Al₂O₃'s and HfO₂'s on silicon 0.9 to 2.3 eV too high. Nine of the alloy channels weren't compared, SiGe among them. The channel's gap, which the barrier for electrons subtracts, is unchecked, as are the density, the permittivity and the bonds.", "properties": {}}, "caveats": ["The potential feels no long-range field, and it sets where the ions near the interface end up, and so the interface's dipole. Melting eight pairs again in r²SCAN moved their mean barriers by up to 0.7 eV, and the standard errors leave that out.", "A stack has a gap if r²SCAN gives it over 0.3 eV at its one k-point. The others are averaged in, and the mean is unsound if they are the majority.", "By our own rule, a cell is partly crystallised if its cations' strongest Bragg peak is over half a perfect crystal's. Glassy ones have 0.15 to 0.4 of it, and some lie between.", "The hybrid's gaps of these glasses can miss those of real films by about 2 eV either way. Silica's is 9.9 eV against a measured 8.9 (Afanas'ev and Stesmans, 2000)."], "against_photoemission": "This very pair wasn't compared. In the check's HfO₂ on InGaAs₂, the insulator's conduction edge over the channel's valence edge is within 0.1 eV of one group's measured value, and the barrier for holes is 0.55 eV above what follows from that group's gap of the insulator. This design may miss by another amount.", "this_stack": {"electron_barrier_ev": 2.847, "hole_barrier_ev": 2.817, "r2scan_gap_at_one_k_point_ev": 1.544}, "mean_of_all_stacks": {"electron_barrier_ev": 2.88, "hole_barrier_ev": 2.784, "percent_with_a_gap": 100.0}, "partly_crystallised": false, "strongest_bragg_peak_of_the_cations": 0.228, "mean_atom_of_the_channel_faces": {"bonds_to_insulator_anions": 2.125, "bonds_to_insulator_cations": 0.125, "bonds_along_the_face": 0.0, "share_with_under_four_bonds": 0.062}, "largest_force_left_ev_angstrom": 0.068, "quench_ps": 13.8, "structure_from_learned_potential": {"lattice_angstrom": [[11.782, 0.0, 0.0], [0.0, 11.782, 0.0], [0.0, 0.0, 31.451]], "sites_fractional": [["Ga", 0.0441, 0.0105, 0.4756], ["In", 0.2301, 0.2518, 0.4741], ["Ga", 0.0005, 0.5205, 0.461], ["In", 0.2356, 0.7063, 0.4706], ["Ga", 0.5053, 0.023, 0.468], ["In", 0.7432, 0.2373, 0.4684], ["Ga", 0.5231, 0.4918, 0.469], ["In", 0.7358, 0.7336, 0.4622], ["As", 0.1116, 0.3768, 0.4211], ["As", 0.3774, 0.1388, 0.4239], ["As", 0.134, 0.8703, 0.4248], ["As", 0.3932, 0.6136, 0.4235], ["As", 0.6254, 0.3711, 0.4183], ["As", 0.9003, 0.1225, 0.428], ["As", 0.6125, 0.8815, 0.4223], ["As", 0.8844, 0.6339, 0.4143], ["Ga", 0.9985, 0.2495, 0.3756], ["In", 0.255, 0.0027, 0.3758], ["Ga", 0.0096, 0.761, 0.3739], ["In", 0.2518, 0.4986, 0.3748], ["Ga", 0.4987, 0.2514, 0.3746], ["In", 0.7582, 0.0046, 0.377], ["Ga", 0.4989, 0.7493, 0.3755], ["In", 0.751, 0.5, 0.3717], ["As", 0.1151, 0.125, 0.3278], ["As", 0.385, 0.375, 0.3278], ["As", 0.1151, 0.625, 0.3278], ["As", 0.385, 0.875, 0.3278], ["As", 0.6151, 0.125, 0.3278], ["As", 0.885, 0.375, 0.3278], ["As", 0.6151, 0.625, 0.3278], ["As", 0.885, 0.875, 0.3278], ["Ga", 0.0, 0.0, 0.2809], ["In", 0.25, 0.25, 0.2809], ["Ga", 0.0, 0.5, 0.2809], ["In", 0.25, 0.75, 0.2809], ["Ga", 0.5, 0.0, 0.2809], ["In", 0.75, 0.25, 0.2809], ["Ga", 0.5, 0.5, 0.2809], ["In", 0.75, 0.75, 0.2809], ["As", 0.1151, 0.375, 0.2341], ["As", 0.385, 0.125, 0.2341], ["As", 0.1151, 0.875, 0.2341], ["As", 0.385, 0.625, 0.2341], ["As", 0.6151, 0.375, 0.2341], ["As", 0.885, 0.125, 0.2341], ["As", 0.6151, 0.875, 0.2341], ["As", 0.885, 0.625, 0.2341], ["Ga", 0.0, 0.25, 0.1873], ["In", 0.25, 0.0, 0.1873], ["Ga", 0.0, 0.75, 0.1873], ["In", 0.25, 0.5, 0.1873], ["Ga", 0.5, 0.25, 0.1873], ["In", 0.75, 0.0, 0.1873], ["Ga", 0.5, 0.75, 0.1873], ["In", 0.75, 0.5, 0.1873], ["As", 0.1151, 0.125, 0.1405], ["As", 0.385, 0.375, 0.1405], ["As", 0.1151, 0.625, 0.1405], ["As", 0.385, 0.875, 0.1405], ["As", 0.6151, 0.125, 0.1405], ["As", 0.885, 0.375, 0.1405], ["As", 0.6151, 0.625, 0.1405], ["As", 0.885, 0.875, 0.1405], ["Ga", 0.9967, 0.0062, 0.0939], ["In", 0.2528, 0.2478, 0.0906], ["Ga", 0.9925, 0.5073, 0.0952], ["In", 0.2457, 0.7594, 0.0928], ["Ga", 0.5005, 0.9926, 0.0912], ["In", 0.7488, 0.2529, 0.0916], ["Ga", 0.496, 0.5001, 0.0945], ["In", 0.7485, 0.7535, 0.0926], ["As", 0.1119, 0.3917, 0.047], ["As", 0.3836, 0.1146, 0.0411], ["As", 0.1138, 0.8933, 0.0463], ["As", 0.3748, 0.6227, 0.0468], ["As", 0.612, 0.3851, 0.0473], ["As", 0.8969, 0.1399, 0.0434], ["As", 0.628, 0.8849, 0.0406], ["As", 0.8724, 0.6173, 0.0462], ["Ga", 0.9686, 0.3184, 0.9976], ["In", 0.2103, 0.0393, 0.9903], ["Ga", 0.0043, 0.7435, 0.0094], ["In", 0.2168, 0.533, 0.9958], ["Ga", 0.5178, 0.241, 0.0023], ["In", 0.7726, 0.0417, 0.9869], ["Ga", 0.5293, 0.7182, 0.011], ["In", 0.7184, 0.5096, 0.9887], ["O", 0.9291, 0.4543, 0.5071], ["Hf", 0.7253, 0.1236, 0.7809], ["Hf", 0.0033, 0.211, 0.7818], ["O", 0.5792, 0.6476, 0.7964], ["Hf", 0.9097, 0.5832, 0.6317], ["Y", 0.9802, 0.6794, 0.8275], ["Hf", 0.1527, 0.9839, 0.7518], ["O", 0.1218, 0.8154, 0.5638], ["O", 0.4676, 0.4271, 0.7665], ["O", 0.2301, 0.5557, 0.5899], ["O", 0.8292, 0.5964, 0.945], ["O", 0.1618, 0.1899, 0.9577], ["Y", 0.0858, 0.4565, 0.5501], ["O", 0.3857, 0.4638, 0.6479], ["O", 0.7623, 0.5717, 0.5983], ["O", 0.6854, 0.83, 0.6517], ["Hf", 0.4788, 0.9985, 0.572], ["O", 0.2111, 0.0298, 0.6157], ["Y", 0.2538, 0.2491, 0.8261], ["O", 0.5162, 0.6059, 0.6992], ["O", 0.4519, 0.9613, 0.8917], ["Y", 0.0163, 0.2211, 0.9021], ["Hf", 0.0063, 0.2626, 0.6365], ["Y", 0.4309, 0.0207, 0.7663], ["O", 0.239, 0.8249, 0.74], ["O", 0.5065, 0.8632, 0.7908], ["Hf", 0.958, 0.775, 0.5436], ["Hf", 0.4943, 0.7279, 0.7424], ["Hf", 0.8873, 0.1041, 0.6963], ["Y", 0.7731, 0.3845, 0.7106], ["O", 0.8269, 0.3624, 0.9767], ["O", 0.2795, 0.1455, 0.8858], ["O", 0.9522, 0.8197, 0.873], ["O", 0.6318, 0.1866, 0.8828], ["O", 0.0676, 0.5879, 0.8936], ["O", 0.9854, 0.6166, 0.576], ["Hf", 0.5334, 0.2735, 0.8431], ["O", 0.9623, 0.7081, 0.6705], ["O", 0.2372, 0.3429, 0.5324], ["O", 0.9507, 0.8177, 0.9617], ["O", 0.6676, 0.8008, 0.8724], ["O", 0.2551, 0.3815, 0.7188], ["Hf", 0.2203, 0.5146, 0.8724], ["Y", 0.9124, 0.9446, 0.8105], ["O", 0.0813, 0.8599, 0.7959], ["O", 0.1907, 0.5954, 0.7031], ["O", 0.606, 0.352, 0.6885], ["O", 0.0257, 0.3745, 0.9449], ["O", 0.0762, 0.9184, 0.6964], ["Y", 0.7558, 0.442, 0.8265], ["O", 0.4045, 0.1463, 0.55], ["O", 0.3624, 0.6666, 0.7801], ["Y", 0.3341, 0.9269, 0.6596], ["Y", 0.5088, 0.75, 0.536], ["Hf", 0.4513, 0.4083, 0.7037], ["O", 0.4324, 0.1737, 0.8093], ["O", 0.4222, 0.311, 0.9633], ["O", 0.9613, 0.9055, 0.5038], ["O", 0.3835, 0.8472, 0.5918], ["O", 0.7976, 0.9882, 0.7371], ["Y", 0.6274, 0.6469, 0.6426], ["Hf", 0.1094, 0.7417, 0.7045], ["O", 0.076, 0.1767, 0.8378], ["Hf", 0.2363, 0.2179, 0.7012], ["O", 0.7074, 0.3293, 0.5241], ["Y", 0.1012, 0.7884, 0.9209], ["O", 0.1697, 0.3495, 0.8807], ["O", 0.1426, 0.1101, 0.5036], ["O", 0.8498, 0.268, 0.6629], ["O", 0.2791, 0.4723, 0.9363], ["Hf", 0.2528, 0.7326, 0.5844], ["O", 0.5997, 0.1377, 0.4889], ["O", 0.5749, 0.6221, 0.9689], ["O", 0.7839, 0.558, 0.6791], ["O", 0.2773, 0.444, 0.815], ["O", 0.1068, 0.5996, 0.4938], ["O", 0.5242, 0.3227, 0.5971], ["O", 0.3302, 0.6972, 0.5269], ["Y", 0.8341, 0.6667, 0.7341], ["O", 0.381, 0.5795, 0.8719], ["O", 0.9536, 0.082, 0.6356], ["O", 0.2362, 0.8111, 0.8685], ["O", 0.6424, 0.1736, 0.9734], ["O", 0.8697, 0.1281, 0.8168], ["O", 0.8367, 0.2189, 0.743], ["O", 0.4522, 0.9303, 0.5101], ["Hf", 0.6607, 0.8007, 0.8106], ["O", 0.6681, 0.2758, 0.8008], ["Hf", 0.449, 0.5369, 0.8132], ["O", 0.1816, 0.1731, 0.7647], ["O", 0.7308, 0.934, 0.9391], ["O", 0.6695, 0.7794, 0.7372], ["Y", 0.4808, 0.4806, 0.9222], ["O", 0.5153, 0.6209, 0.5867], ["O", 0.62, 0.1132, 0.5803], ["O", 0.1258, 0.6752, 0.9779], ["O", 0.0102, 0.445, 0.6387], ["O", 0.2026, 0.7809, 0.6458], ["O", 0.4698, 0.0335, 0.6357], ["O", 0.8311, 0.7735, 0.7964], ["Hf", 0.5577, 0.2481, 0.5419], ["O", 0.646, 0.412, 0.9334], ["Y", 0.2131, 0.1752, 0.5702], ["O", 0.19, 0.2768, 0.6411], ["O", 0.7241, 0.0603, 0.6644], ["Y", 0.1556, 0.5017, 0.7638], ["O", 0.8652, 0.1504, 0.9341], ["O", 0.5739, 0.4486, 0.848], ["O", 0.0484, 0.2015, 0.6986], ["O", 0.8213, 0.6975, 0.5173], ["Y", 0.4118, 0.4694, 0.5783], ["O", 0.8997, 0.8615, 0.5918], ["O", 0.2787, 0.9665, 0.8084], ["Hf", 0.6536, 0.9319, 0.7037], ["O", 0.0442, 0.2758, 0.5755], ["O", 0.8552, 0.3495, 0.8839], ["O", 0.6114, 0.8824, 0.5669], ["O", 0.593, 0.0737, 0.7393], ["O", 0.2888, 0.0454, 0.7142], ["O", 0.4082, 0.2415, 0.689], ["O", 0.4785, 0.8744, 0.7063], ["Y", 0.627, 0.9895, 0.8875], ["Hf", 0.9266, 0.4927, 0.9129], ["Hf", 0.2418, 0.7812, 0.8056], ["Y", 0.7666, 0.5152, 0.5334], ["Y", 0.8089, 0.7735, 0.9191], ["O", 0.995, 0.0469, 0.7558], ["O", 0.2038, 0.9464, 0.9334], ["O", 0.0173, 0.6573, 0.7533], ["Y", 0.744, 0.9589, 0.6041], ["O", 0.7975, 0.5038, 0.7646], ["O", 0.481, 0.4016, 0.5148], ["O", 0.7027, 0.9784, 0.8194], ["Y", 0.2061, 0.4717, 0.6545], ["O", 0.6171, 0.6072, 0.4938], ["O", 0.0302, 0.3767, 0.78], ["O", 0.1627, 0.6301, 0.8206], ["Hf", 0.7372, 0.2671, 0.9299], ["Y", 0.0618, 0.9278, 0.6253], ["Hf", 0.2828, 0.2841, 0.9273], ["O", 0.4018, 0.333, 0.8789], ["Y", 0.5651, 0.1934, 0.6482], ["Hf", 0.2967, 0.9761, 0.879], ["O", 0.8589, 0.5684, 0.8583]]}, "structure_after_r2scan": {"lattice_angstrom": [[11.782, 0.0, 0.0], [0.0, 11.782, 0.0], [0.0, 0.0, 31.451]], "sites_fractional": [["Ga", 0.0448, 0.0047, 0.4753], ["In", 0.2309, 0.2487, 0.4762], ["Ga", 0.9978, 0.5259, 0.4639], ["In", 0.2297, 0.7109, 0.4717], ["Ga", 0.5037, 0.0132, 0.4685], ["In", 0.741, 0.229, 0.4692], ["Ga", 0.5185, 0.4838, 0.4699], ["In", 0.7304, 0.7253, 0.4625], ["As", 0.1122, 0.3795, 0.4243], ["As", 0.3779, 0.1368, 0.4254], ["As", 0.1331, 0.8703, 0.4234], ["As", 0.3894, 0.6131, 0.4252], ["As", 0.624, 0.3658, 0.4193], ["As", 0.901, 0.1207, 0.4285], ["As", 0.6113, 0.8767, 0.4223], ["As", 0.8813, 0.6314, 0.4143], ["Ga", 0.999, 0.2512, 0.3767], ["In", 0.2556, 0.0039, 0.3757], ["Ga", 0.0077, 0.7592, 0.3741], ["In", 0.251, 0.4977, 0.3755], ["Ga", 0.4971, 0.2492, 0.3749], ["In", 0.7576, 0.0031, 0.3775], ["Ga", 0.4966, 0.7466, 0.3757], ["In", 0.7483, 0.4966, 0.3722], ["As", 0.1151, 0.125, 0.3278], ["As", 0.385, 0.375, 0.3278], ["As", 0.1151, 0.625, 0.3278], ["As", 0.385, 0.875, 0.3278], ["As", 0.6151, 0.125, 0.3278], ["As", 0.885, 0.375, 0.3278], ["As", 0.6151, 0.625, 0.3278], ["As", 0.885, 0.875, 0.3278], ["Ga", 0.0, 0.0, 0.2809], ["In", 0.25, 0.25, 0.2809], ["Ga", 0.0, 0.5, 0.2809], ["In", 0.25, 0.75, 0.2809], ["Ga", 0.5, 0.0, 0.2809], ["In", 0.75, 0.25, 0.2809], ["Ga", 0.5, 0.5, 0.2809], ["In", 0.75, 0.75, 0.2809], ["As", 0.1151, 0.375, 0.2341], ["As", 0.385, 0.125, 0.2341], ["As", 0.1151, 0.875, 0.2341], ["As", 0.385, 0.625, 0.2341], ["As", 0.6151, 0.375, 0.2341], ["As", 0.885, 0.125, 0.2341], ["As", 0.6151, 0.875, 0.2341], ["As", 0.885, 0.625, 0.2341], ["Ga", 0.0, 0.25, 0.1873], ["In", 0.25, 0.0, 0.1873], ["Ga", 0.0, 0.75, 0.1873], ["In", 0.25, 0.5, 0.1873], ["Ga", 0.5, 0.25, 0.1873], ["In", 0.75, 0.0, 0.1873], ["Ga", 0.5, 0.75, 0.1873], ["In", 0.75, 0.5, 0.1873], ["As", 0.1151, 0.125, 0.1405], ["As", 0.385, 0.375, 0.1405], ["As", 0.1151, 0.625, 0.1405], ["As", 0.385, 0.875, 0.1405], ["As", 0.6151, 0.125, 0.1405], ["As", 0.885, 0.375, 0.1405], ["As", 0.6151, 0.625, 0.1405], ["As", 0.885, 0.875, 0.1405], ["Ga", 0.9966, 0.0054, 0.0941], ["In", 0.2535, 0.246, 0.0905], ["Ga", 0.9943, 0.505, 0.095], ["In", 0.2474, 0.7571, 0.0928], ["Ga", 0.5007, 0.9919, 0.0911], ["In", 0.7491, 0.2519, 0.0918], ["Ga", 0.4962, 0.4995, 0.0945], ["In", 0.7496, 0.752, 0.0923], ["As", 0.1109, 0.386, 0.0472], ["As", 0.3806, 0.1097, 0.0412], ["As", 0.112, 0.8887, 0.0471], ["As", 0.3733, 0.6183, 0.0465], ["As", 0.6097, 0.381, 0.0479], ["As", 0.895, 0.1354, 0.0442], ["As", 0.6262, 0.882, 0.0402], ["As", 0.8714, 0.612, 0.0464], ["Ga", 0.9644, 0.3108, 0.999], ["In", 0.2072, 0.0303, 0.9905], ["Ga", 0.0036, 0.7384, 0.0101], ["In", 0.2148, 0.526, 0.9957], ["Ga", 0.5155, 0.2357, 0.0032], ["In", 0.7702, 0.0339, 0.9879], ["Ga", 0.5287, 0.7137, 0.0109], ["In", 0.7181, 0.5027, 0.9893], ["O", 0.9318, 0.446, 0.5082], ["Hf", 0.7197, 0.1086, 0.7806], ["Hf", 0.9978, 0.1951, 0.7836], ["O", 0.5742, 0.6338, 0.7971], ["Hf", 0.9034, 0.5673, 0.6309], ["Y", 0.9764, 0.6696, 0.8271], ["Hf", 0.1449, 0.9667, 0.7524], ["O", 0.1221, 0.7998, 0.566], ["O", 0.462, 0.4094, 0.7671], ["O", 0.224, 0.5407, 0.5916], ["O", 0.8302, 0.587, 0.9448], ["O", 0.1604, 0.1825, 0.9592], ["Y", 0.0742, 0.4331, 0.5558], ["O", 0.3801, 0.4455, 0.6491], ["O", 0.7543, 0.5565, 0.5982], ["O", 0.6848, 0.8113, 0.6528], ["Hf", 0.4793, 0.9847, 0.5722], ["O", 0.2038, 0.0164, 0.6171], ["Y", 0.249, 0.236, 0.827], ["O", 0.5139, 0.5911, 0.6997], ["O", 0.4457, 0.9492, 0.8939], ["Y", 0.0126, 0.212, 0.904], ["Hf", 0.0008, 0.2392, 0.6362], ["Y", 0.4245, 0.0073, 0.766], ["O", 0.2296, 0.8075, 0.7412], ["O", 0.4969, 0.8485, 0.7918], ["Hf", 0.9651, 0.7572, 0.5392], ["Hf", 0.4893, 0.7132, 0.7422], ["Hf", 0.8839, 0.0844, 0.6971], ["Y", 0.7675, 0.3683, 0.7103], ["O", 0.8209, 0.351, 0.9797], ["O", 0.2754, 0.134, 0.8868], ["O", 0.9459, 0.8094, 0.8737], ["O", 0.6266, 0.1762, 0.8847], ["O", 0.0661, 0.5795, 0.8946], ["O", 0.9778, 0.6004, 0.5758], ["Hf", 0.5298, 0.2594, 0.8436], ["O", 0.9581, 0.6907, 0.6699], ["O", 0.2352, 0.334, 0.5368], ["O", 0.9474, 0.8109, 0.9626], ["O", 0.6638, 0.79, 0.8732], ["O", 0.2479, 0.3636, 0.7196], ["Hf", 0.2176, 0.5037, 0.8727], ["Y", 0.9048, 0.9294, 0.8113], ["O", 0.0759, 0.8456, 0.7978], ["O", 0.1822, 0.5778, 0.7036], ["O", 0.6004, 0.3328, 0.6892], ["O", 0.0205, 0.3676, 0.9467], ["O", 0.0644, 0.9016, 0.6977], ["Y", 0.7537, 0.4261, 0.8264], ["O", 0.4022, 0.1325, 0.5503], ["O", 0.3583, 0.6507, 0.7802], ["Y", 0.3294, 0.9143, 0.659], ["Y", 0.5044, 0.7359, 0.5363], ["Hf", 0.4448, 0.3867, 0.7043], ["O", 0.428, 0.1577, 0.8107], ["O", 0.421, 0.3054, 0.9638], ["O", 0.9674, 0.8972, 0.5043], ["O", 0.3804, 0.8344, 0.5925], ["O", 0.7928, 0.9709, 0.7377], ["Y", 0.6202, 0.6303, 0.6418], ["Hf", 0.1026, 0.7251, 0.7047], ["O", 0.0703, 0.165, 0.8397], ["Hf", 0.2289, 0.2005, 0.7017], ["O", 0.7059, 0.3187, 0.5258], ["Y", 0.0969, 0.7786, 0.9211], ["O", 0.1661, 0.3391, 0.8823], ["O", 0.1442, 0.1034, 0.5036], ["O", 0.8469, 0.2514, 0.6634], ["O", 0.277, 0.4638, 0.9367], ["Hf", 0.2522, 0.7163, 0.5858], ["O", 0.5988, 0.1274, 0.4897], ["O", 0.5755, 0.616, 0.9699], ["O", 0.7792, 0.5408, 0.679], ["O", 0.2722, 0.4299, 0.8158], ["O", 0.0811, 0.6329, 0.4957], ["O", 0.5185, 0.3073, 0.5976], ["O", 0.3244, 0.6856, 0.5274], ["Y", 0.8259, 0.6513, 0.7341], ["O", 0.3785, 0.5667, 0.8715], ["O", 0.9459, 0.0615, 0.6357], ["O", 0.2332, 0.7974, 0.8694], ["O", 0.6396, 0.1657, 0.9754], ["O", 0.863, 0.113, 0.8178], ["O", 0.8325, 0.2018, 0.7432], ["O", 0.452, 0.9177, 0.5104], ["Hf", 0.6529, 0.7881, 0.8114], ["O", 0.6643, 0.2601, 0.8015], ["Hf", 0.4457, 0.5218, 0.8131], ["O", 0.1748, 0.1575, 0.7656], ["O", 0.7263, 0.9262, 0.9398], ["O", 0.6627, 0.7669, 0.7387], ["Y", 0.4794, 0.47, 0.9225], ["O", 0.502, 0.6071, 0.5876], ["O", 0.6176, 0.0989, 0.5805], ["O", 0.1256, 0.6703, 0.9791], ["O", 0.0051, 0.4266, 0.6339], ["O", 0.1994, 0.7669, 0.6472], ["O", 0.4664, 0.0197, 0.6361], ["O", 0.8239, 0.7596, 0.797], ["Hf", 0.5548, 0.2364, 0.542], ["O", 0.6453, 0.4038, 0.9345], ["Y", 0.2113, 0.1575, 0.5702], ["O", 0.1838, 0.2615, 0.6416], ["O", 0.7207, 0.0424, 0.6646], ["Y", 0.1506, 0.4869, 0.7645], ["O", 0.863, 0.142, 0.9372], ["O", 0.5714, 0.4343, 0.8484], ["O", 0.0444, 0.1797, 0.6981], ["O", 0.8184, 0.6876, 0.517], ["Y", 0.4016, 0.4513, 0.5782], ["O", 0.9003, 0.8422, 0.5895], ["O", 0.2736, 0.9527, 0.809], ["Hf", 0.6485, 0.9163, 0.7035], ["O", 0.0387, 0.2517, 0.5751], ["O", 0.8529, 0.3367, 0.8854], ["O", 0.609, 0.8655, 0.5682], ["O", 0.5882, 0.0579, 0.7396], ["O", 0.2806, 0.0282, 0.7148], ["O", 0.4023, 0.2218, 0.6907], ["O", 0.473, 0.86, 0.7066], ["Y", 0.6206, 0.9779, 0.8883], ["Hf", 0.9255, 0.4839, 0.9122], ["Hf", 0.2402, 0.767, 0.8065], ["Y", 0.7648, 0.5063, 0.5329], ["Y", 0.8048, 0.7661, 0.9203], ["O", 0.9889, 0.0321, 0.7575], ["O", 0.1981, 0.9373, 0.9334], ["O", 0.0093, 0.6433, 0.7537], ["Y", 0.7464, 0.939, 0.6039], ["O", 0.7906, 0.4882, 0.7643], ["O", 0.4774, 0.3893, 0.5151], ["O", 0.6943, 0.9659, 0.8198], ["Y", 0.2005, 0.4542, 0.6553], ["O", 0.613, 0.5982, 0.4952], ["O", 0.0249, 0.361, 0.7809], ["O", 0.1585, 0.6169, 0.8205], ["Hf", 0.7341, 0.2577, 0.9314], ["Y", 0.0556, 0.9066, 0.625], ["Hf", 0.2812, 0.2743, 0.9279], ["O", 0.3986, 0.3207, 0.8792], ["Y", 0.5637, 0.1769, 0.6478], ["Hf", 0.2918, 0.9642, 0.8791], ["O", 0.8593, 0.5524, 0.8571]]}, "definitions": "The barrier for holes is the channel's valence edge less the insulator's, and that for electrons is the insulator's conduction edge less the channel's. By our own rule, the glass's valence edge passes over one filled level for every 20 anions, which in oxides usually puts it 0.2 to 0.7 eV under the highest, and with nitrogen can put it further. Its conduction edge passes over up to as many empty levels that are spread over fewer than ten atoms.", "run_times": ["r²SCAN and HSE06 on the channel's crystal in our DFT code (8 atoms): 279 s on 16 vCPUs (AMD EPYC).", "melt, quench and vibrations of the glass with PET-MAD, 6 runs (99 atoms): 831 to 927 s each on 4 vCPUs (Intel Xeon).", "r²SCAN relaxation of the glass in our DFT code, 6 runs (99 atoms): 112 to 301 s each on 16 vCPUs (AMD EPYC, Intel Xeon).", "levels of the glass in our DFT code, once with HSE06 and twice with dielectric-dependent PBE0, 6 runs (99 atoms): 342 to 863 s each on 16 vCPUs (AMD EPYC, Intel Xeon).", "melt and quench of the insulator on the channel with PET-MAD, 10 runs (232 atoms): 540 to 1,072 s each on 16 vCPUs (AMD EPYC, Intel Xeon).", "r²SCAN relaxation of the stack in our DFT code, 10 runs (232 atoms): 358 to 1,232 s each on 16 vCPUs (AMD EPYC, Intel Xeon)."]}